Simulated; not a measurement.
{"formula": "TlFeBr4", "space_group": "I4_1/amd", "property": "effective masses", "method": {"name": "r²SCAN+U+rVV10 without spin–orbit coupling or phonons, as the bare bands' conductivity masses, averaged over each edge's carriers at 300 K", "program": "The DFT code and BoltzTraP2 26.3.1"}, "notes": ["A carrier's mass is the harmonic mean over directions.", "The distance to the next band is the least at one k-point, among the states within 0.1 eV of the edge.", "The masses are averaged over magnetic domains.", "Spin–orbit coupling on its heavy atoms can change the masses markedly.", "The moments are held in their order, which a real crystal may have lost at 300 K. Another order, even of nearly the same energy, can halve or double a heavy mass.", "These masses can depend strongly on the U, and with the same U two codes differed by a quarter in one of our tests. Real carriers in such a crystal may hop as small polarons, which are left out.", "The remaining notes are on the crystal's structure and ground state.", "In our tests on five chlorides and bromides, the gap in r²SCAN with a U was up to 1.5 eV too narrow.", "r²SCAN+U+rVV10 can choose the wrong magnetic order, or give one to a crystal that really has none."], "caution": "Some of these results are doubtful; see the notes after them.", "values": {"electron_mass_mₑ": 6.1, "electron_masses_by_direction_mₑ": {"in the ab plane": 4.4, "along c": 26}, "electron_density_of_states_mass_mₑ": 5.3, "effective_density_of_conduction_states_at_300_K_per_cm3": 3.1e+20, "distance_to_the_next_conduction_band_of_its_spin_eV": 0.0, "hole_mass_mₑ": 3.6, "hole_masses_by_direction_mₑ": {"in the ab plane": 2.5, "along c": 42}, "hole_density_of_states_mass_mₑ": 8.3, "effective_density_of_valence_states_at_300_K_per_cm3": 6e+20, "distance_to_the_next_valence_band_of_its_spin_eV": 0.0}, "structure": {"origin_choice": 2, "cell": {"a": 10.216, "c": 8.452}, "sites": [["Tl", "4a", 0, 0.75, 0.125], ["Fe", "4b", 0, 0.25, 0.375], ["Br", "16h", 0, 0.0661, 0.2078]], "relaxed_in": "r²SCAN+U+rVV10 (U = 2.5 eV on Fe)", "starting_structure": "a calculated one from the Alexandria database"}, "ground_state": {"method": "r²SCAN+U+rVV10", "program": "dft", "energy_above_hull_meV_per_atom": 44, "magnetic_order": "antiferromagnetic"}, "notes_on_the_results": {"notes": ["HSE06 puts a band edge in another valley, so the masses may differ from these.", "The magnetic cell is twice as large as the crystal's primitive cell. That folds the bands, so the next band can be the same one, brought from another wavevector.", "The remaining notes are on the crystal's structure and ground state.", "Another structure of this formula, a measured one (COD 8103981) in space group Pnna, lies 37 meV per atom below the crystal."], "on_the_method": {"known_error": "We have no test on magnets or on bands as narrow as its electrons' and holes', whose masses depend strongly on the functional and the U, and whose real carriers often hop as small polarons."}}, "run_times": {"this_property": ["r²SCAN+U+rVV10 single point with band energies, 7 runs (24 atoms, 64 k-points, spin-polarised): from 28 s (bands at 23 k-points) to 10 min (bands at 320 k-points) on 16 vCPUs, summing to 21 min.", "BoltzTraP2, band interpolation and Boltzmann transport (24 atoms, 38 bands, 430 irreducible k-points): 13 s on 4 vCPUs (AMD EPYC).", "Together these used 5.6 vCPU-hours."]}}